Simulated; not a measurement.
{"formula": "BaPt2SnSb", "space_group": "P2_1/m", "property": "Bader charges", "method": {"name": "r²SCAN, with Bader's analysis of the density", "program": "our DFT code", "known_error": "In our tests on over 100 crystals, our DFT code's and VASP's mean charges of an element differed by 0.01 e in the median, and by about 0.3 e at most, in perchlorates, where our DFT code's match a calculation with all the electrons."}, "notes": ["Sites are numbered by element in the order of the structure's list, and are given only where an element's atoms differ by 0.05 e or more.", "A Bader charge is not an oxidation state: in a salt it's usually smaller, and in an alloy it also counts how the atoms share the space.", "Our own script averages the atoms' charges, and gives any maximum of the density on a bond between two like atoms of a non-metal or metalloid to those atoms.", "Electrons between the atoms, as in an electride, count as an atom's unless the density has a maximum there.", "The values leave out spin–orbit coupling."], "caution": "The crystal's structure or ground state is in some doubt; see the notes after the results.", "values": {"mean_charges_e": {"Ba": 1.32, "Pt": -1.08, "Sn": 0.57, "Sb": 0.27}, "charges_of_unlike_sites_e": {"Pt1": -1.12, "Pt2": -1.04}, "mean_basin_volumes_Å3": {"Ba": 25.2, "Pt": 26.0, "Sn": 21.5, "Sb": 23.2}}, "structure": {"cell": {"a": 4.937, "b": 4.807, "c": 10.29, "beta": 92.5}, "sites": [["Ba", "2e", 0.2384, 0.25, 0.2496], ["Pt", "2e", 0.2636, 0.25, 0.6194], ["Pt", "2e", 0.8156, 0.25, 0.0034], ["Sn", "2e", 0.3017, 0.25, 0.8894], ["Sb", "2e", 0.7535, 0.25, 0.5019]], "relaxed_in": "r²SCAN", "starting_structure": "a calculated one from the Open Quantum Materials Database"}, "ground_state": {"method": "r²SCAN", "program": "our DFT code", "energy_above_hull_meV_per_atom": 18, "magnetic_order": "none"}, "notes_on_the_results": {"notes": ["The remaining notes are on the crystal's structure and ground state.", "Another structure of this formula, one from OQMD in space group P2_1/m too but with its atoms arranged differently, lies 15 meV per atom below the crystal."]}, "run_times": {"this_property": ["Our DFT code, r²SCAN single point with Bader charges (10 atoms, 360 k-points): 13 s on 16 vCPUs (AMD EPYC)."]}}